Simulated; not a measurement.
{"formula": "Cu2FeSiSe4", "space_group": "I-42m", "property": "dielectric response", "method": {"name": "r²SCAN finite displacements for the vibrations and the Born charges, by forces and Berry phases, and PBEsol+U (U = 3.5 eV on Fe) perturbation theory for the electronic permittivity, at 0 K, in its magnetic order and averaged over that order's domains", "program": "dft", "known_error": "In our tests on magnetic insulators, nearly all with a U, PBEsol's electronic permittivity on its own structures was typically 17% above the measured one (17 crystals, whose mean errors ran from 5 to 40%), and in CrN, where it stood in as it does here, both permittivities were about 35% above those of one measured film."}, "notes": ["The indices and the reflectance, at normal incidence, hold well below the gap and above the vibrations, and the polarisability is by Clausius and Mossotti's relation. A single permittivity is a mean over directions, and the single index and the reflectance follow from the mean electronic permittivity. The principal indices are listed lowest first, and the birefringence is their spread.", "Tensors have x along a and y in the plane of a and b, and a Born tensor is that of the atom at its site's listed position, with a row for each direction of the field.", "The listed frequencies are harmonic, at Γ and transverse, with each degenerate set given once. Stability away from Γ wasn't calculated.", "The static permittivity is for a cell that keeps its shape, so it leaves out any part from a piezoelectric strain.", "The remaining notes are on the crystal's structure and ground state.", "r²SCAN can choose the wrong magnetic order, or give one to a crystal that really has none."], "caution": "Some of these results are doubtful; see the notes after them.", "structure": {"cell": {"a": 5.563, "c": 10.885}, "sites": [["Cu", "4d", 0, 0.5, 0.25], ["Fe", "2a", 0, 0, 0], ["Si", "2b", 0, 0, 0.5], ["Se", "8i", 0.2384, 0.2384, 0.3758]], "relaxed_in": "r²SCAN", "starting_structure": "a calculated one from the Materials Project"}, "values": {"static_permittivity": 11.9, "electronic_permittivity": 10.5, "ionic_permittivity": 1.49, "refractive_index": 3.23, "principal_refractive_indices": [3.207, 3.207, 3.286], "birefringence": 0.079, "reflectance_below_the_gap": 0.278, "electronic_polarisability_Å3_per_formula_unit": 30.5, "static_permittivity_tensor": [[12.0, 0, 0], [0, 12.0, 0], [0, 0, 11.9]], "electronic_permittivity_tensor": [[10.3, 0, 0], [0, 10.3, 0], [0, 0, 10.8]], "born_charges_e": [{"site": "Cu", "mean": 0.78, "tensor": [[0.81, -0.06, 0], [0.06, 0.81, 0], [0, 0, 0.71]]}, {"site": "Fe", "mean": 1.79, "tensor": [[1.87, 0, 0], [0, 1.87, 0], [0, 0, 1.64]]}, {"site": "Si", "mean": 2.51, "tensor": [[2.65, 0, 0], [0, 2.65, 0], [0, 0, 2.24]]}, {"site": "Se", "mean": -1.47, "tensor": [[-1.54, -0.64, 0.07], [-0.64, -1.54, 0.07], [0.21, 0.21, -1.33]]}], "infrared_active_frequencies_cm-1": [69, 100, 103, 159, 175, 198, 219, 234, 381, 396], "permittivity_that_each_adds": [0.01, 0.0, 0.02, 0.12, 0.11, 0.14, 0.43, 0.07, 0.44, 0.17], "other_optical_frequencies_cm-1": [74, 179, 180, 208, 218], "highest_polar_longitudinal_frequency_cm-1": 405}, "ground_state": {"method": "r²SCAN", "program": "dft", "energy_above_hull_meV_per_atom": 19, "magnetic_order": "antiferromagnetic"}, "notes_on_the_results": {"notes": ["Perturbation theory here doesn't take r²SCAN with spin, so the electronic permittivity is PBEsol+U's, on the same structure. HSE06 gave no electronic permittivity. The response to a field didn't converge with the k-points of our usual mesh, and no finer one was run. So PBEsol stood in for HSE06, with a U of 3.5 eV on Fe. In our tests PBEsol+U's value was 8 to 34% above HSE06's in seven magnets, and 81% in one with a narrow gap, so it doesn't compare well with another crystal's in HSE06.", "Of the 1.49 that the ions add to the mean permittivity, 0.44 comes from the vibration at 381 cm⁻¹ (kinetic energy 83% Si and 16% Se), 0.43 from that at 219 cm⁻¹ (55% Fe and 43% Se) and 0.17 from that at 396 cm⁻¹ (83% Si and 15% Se). The lowest vibration that adds 0.1 or more is at 159 cm⁻¹ (71% Cu and 26% Se), and adds 0.12. The polar vibrations' mean frequency, weighted by what each adds and taken over inverse squares, is 238 cm⁻¹. That leaves out those under 159 cm⁻¹, which together add only 0.03.", "The lowest optical vibration's kinetic energy is 46% Se, 32% Cu and 21% Fe, and the highest one's 83% Si and 15% Se.", "With so narrow a gap the electronic permittivity can be far off.", "For comparison, the crystal was relaxed again and calculated wholly in PBEsol, with a U of 3.5 eV on Fe. Its volume there is 1.2% smaller. That gives a mean electronic permittivity of 10.55 and a static one of 12.0, with the lowest vibration at 61 cm⁻¹. That relaxation, and any run in PBEsol with phonons or Berry phases, count in this record's times, but not in its values.", "The remaining notes are on the crystal's structure and ground state.", "Without a U, the gap in r²SCAN of a compound with moments on an open d shell can be several times too narrow."]}, "run_times": {"this_property": ["r²SCAN finite-difference Γ-point phonons with their ground state (16 atoms, 81 k-points, spin-polarised): 29 min on 16 vCPUs (AMD EPYC).", "r²SCAN single point with Berry-phase polarisation, 25 runs (16 atoms, 7×7×7 k-mesh, spin-polarised): 5.9 to 14 min each on 16 vCPUs (AMD EPYC), summing to 4.4 h.", "HSE06 single point (16 atoms, 30 k-points, spin-polarised): 98 s on 16 vCPUs (AMD EPYC).", "HSE06 DFPT permittivity and Born charges with their ground state (16 atoms, 30 k-points, spin-polarised): 85 min on 32 vCPUs (AMD EPYC).", "PBEsol+U single point, 6 runs (16 atoms, spin-polarised): from 10 s (24 k-points, light settings) to 48 s (25 k-points, light settings) on 4 vCPUs, summing to 2.6 min.", "PBEsol+U single point, 3 runs (16 atoms, spin-polarised): from 16 s to 31 s (both of those: 120 k-points) on 16 vCPUs (AMD EPYC), summing to 77 s.", "PBEsol+U search for the lowest filling of the orbitals, 3 runs (16 atoms, spin-polarised, light settings): from 26 s (12 k-points) to 94 s (15 k-points) on 4 vCPUs, summing to 2.7 min.", "PBEsol+U single point with band energies, 5 runs (16 atoms, 120 k-points, spin-polarised): from 20 s (bands at 15 k-points) to 75 s (bands at 141 k-points) on 16 vCPUs (AMD EPYC), summing to 3.5 min.", "PBEsol+U DFPT permittivity and Born charges with their ground state, 3 runs (16 atoms, spin-polarised): from 7.5 min (81 k-points, 160-point k-mesh for the field's response in a reduced basis) to 3.7 h (288 k-points) on 32 vCPUs, summing to 4.4 h.", "PBEsol+U relaxation (16 atoms, 64 k-points, spin-polarised, 5 steps): 21 s on 16 vCPUs (AMD EPYC).", "PBEsol+U DFPT Γ-point phonons, permittivity and Born charges with their ground state (16 atoms, 81 k-points, 160-point k-mesh for the field's response in a reduced basis, spin-polarised): 61 min on 32 vCPUs (AMD EPYC).", "Together these used 299 vCPU-hours."]}}